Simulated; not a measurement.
{"formula": "Zn2MnTe3", "space_group": "Cc", "property": "surface energy and band edges", "of": {"face": "(0 1 0)", "termination": "ZnMnTe2, with Zn2Te2 at 2.16 Å beneath it as cut"}, "method": {"name": "r²SCAN+rVV10 on a slab, with HSE06 for the band edges that are marked so", "program": "dft", "known_error": "Magnets with a gap are untested, and on ten faces of other crystals ionisation energies were on average 0.8 eV too low in r²SCAN and 0.4 eV off in HSE06, and up to 1.7 and 1.1 too low."}, "notes": ["The slab was started in the crystal's magnetic order, and no other was tried at the face.", "The moments are sizes, for each element's outermost atoms, however deep those lie. Each is within a sphere whose radius is about 0.4 of its atom's shortest bond, so a change in that bond at the face changes the value by that alone.", "The cut breaks 3.7 Mn–Te (2.71 Å) and 3.7 Zn–Te (2.64 Å) bonds per nm², for the two new faces together.", "The slab's atoms weren't shaken in DFT, so any distortion that orders the orbitals at the face may have been missed. In our tests with a U on six faces whose ions have a choice of orbitals, shaking lowered two surface energies, by 12 and 23%.", "The slab is bare and stoichiometric. A learned potential (PET-OMat) chose its cut and starting positions, from which r²SCAN+rVV10 relaxed it, with its middle held. A reconstruction may have been missed.", "The remaining notes are on the crystal's structure and ground state.", "Without a U, the gap in r²SCAN+rVV10 of a compound with moments on an open d shell can be several times too narrow.", "With spin–orbit coupling a gap in r²SCAN+rVV10 is usually too narrow, so it needn't be nearer the real one than the gap without.", "r²SCAN+rVV10 can choose the wrong magnetic order, or give one to a crystal that really has none."], "caution": "The crystal's structure or ground state is in some doubt; see the notes after the results.", "structure": {"cell": {"a": 7.538, "b": 13.063, "c": 7.5, "beta": 109.34}, "sites": [["Zn", "4a", 0, 0.0835, 0], ["Zn", "4a", 0.0001, 0.2474, 0.5004], ["Mn", "4a", 0.0005, 0.4164, 0.9994], ["Te", "4a", 0.1189, 0.0822, 0.3727], ["Te", "4a", 0.1285, 0.2463, 0.8737], ["Te", "4a", 0.1296, 0.4122, 0.3808]], "relaxed_in": "r²SCAN+rVV10", "starting_structure": "a calculated one from the Alexandria database", "slab": {"atoms": 72, "thickness_A": 19.6, "surface_cell": {"a": 7.5, "b": 14.44, "gamma": 80.0}}}, "values": {"surface_energy_J_per_m2": 0.5, "ionisation_energy_eV": 5.5, "electron_affinity_eV": 3.58, "ionisation_energy_hse06_eV": 5.8, "electron_affinity_hse06_eV": 3.1, "gap_at_face_eV": 1.93, "tensile_surface_stress_averaged_over_directions_N_per_m": 0.2, "outer_atoms_move_out_from_slab_middle_A": {"Te": 0.22, "Mn": -0.57, "Zn": -0.56}, "moment_within_spheres_of_topmost_atoms_μB": {"Mn": 4.4}, "their_moment_within_spheres_in_the_crystal_μB": {"Mn": 4.33}}, "ground_state": {"method": "r²SCAN+rVV10", "program": "dft", "energy_above_hull_meV_per_atom": 17, "magnetic_order": "antiferromagnetic"}, "notes_on_the_results": {"notes": ["The values leave out spin–orbit coupling, which takes the crystal's gap from 1.93 to 1.73 eV, and can move both band edges.", "Another cut of this face gives 0.46 J/m², as the mean of its two sides.", "The remaining notes are on the crystal's structure and ground state.", "The ground state's band edges weren't searched for again with spin–orbit coupling, so its gap with that may be too wide."]}, "run_times": {"this_property": ["The learned potential PET-OMat, first guess at the structure, which DFT may not use (24 atoms): 8 s on 4 vCPUs (AMD EPYC).", "The learned potential PET-OMat, screening and relaxations of candidate slabs, 5 runs: from 8 s (at most 96 atoms) to 3.5 min (at most 96 atoms, 12 faces) on 16 vCPUs, summing to 6.3 min.", "r²SCAN+rVV10 single point, 20 runs (spin-polarised): from 21 s (24 atoms, 18 k-points) to 18 min (48 atoms, 64 k-points, cell with vacuum) on 16 vCPUs, summing to 92 min.", "r²SCAN+rVV10 single point, 4 runs (spin-polarised): from 5.3 min (48 atoms, 192 k-points) to 45 min (96 atoms, 32 k-points, cell with vacuum) on 32 vCPUs (Intel Xeon), summing to 66 min.", "r²SCAN+rVV10 relaxation in a fixed cell, 7 runs (spin-polarised, cell with vacuum): from 63 s (48 atoms, 6 k-points, 4 steps) to 9.9 min (48 atoms, 25 k-points, 5 steps) on 16 vCPUs (Intel Xeon), summing to 34 min.", "r²SCAN+rVV10 relaxation in a fixed cell, 2 runs (3 k-points, spin-polarised, cell with vacuum, 4 steps): 3.6 min (120 atoms) and 14 min (192 atoms) on 32 vCPUs (Intel Xeon).", "r²SCAN+rVV10 single point with band energies, 3 runs (spin-polarised): from 26 s (24 atoms, 12 k-points, bands at 1 k-point) to 15 min (72 atoms, 6 k-points, bands at 17 k-points, cell with vacuum) on 16 vCPUs (Intel Xeon), summing to 25 min.", "r²SCAN+rVV10 single point with band energies (192 atoms, 3 k-points, bands at 11 k-points, spin-polarised, cell with vacuum): 25 min on 32 vCPUs (Intel Xeon).", "HSE06 single point with band energies (24 atoms, 12 k-points, bands at 7 k-points, spin-polarised): 2.1 min on 32 vCPUs (Intel Xeon).", "HSE06 single point, 3 runs (spin-polarised, cell with vacuum): from 2.8 min to 4.7 min (both of those: 48 atoms, 2 k-points) on 16 vCPUs (Intel Xeon), summing to 12 min.", "Together these used 104 vCPU-hours.", "These runs were for 5 cuts of its faces together."]}}